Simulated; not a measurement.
{"formula": "CaSi2", "space_group": "I4_1/amd", "property": "surface energy and work function", "of": {"face": "(0 0 1)", "terminations": ["half a plane of Si, with Si at 1.09 Å beneath it as cut", "half a plane of Si, with Ca at 1.15 Å beneath it as cut"]}, "method": {"name": "r²SCAN on a slab", "program": "dft", "known_error": "In our r²SCAN tests, work functions were 0.2 eV too low on average and up to 0.7 (37 faces of 16 crystals), and five elements' mean surface energies within 21% of measurement; compounds' are untested."}, "notes": ["The surface stress is rough: in our test on one face of a metal, it went from 0.8 to 1.9 N/m with the mesh and the thickness.", "The cut leaves half of one plane on each side, and a face that ends in a whole plane can have very different values.", "The cut breaks 27.5 Ca–Si (3.09 to 3.22 Å) and 8.3 Si–Si (2.29 to 2.39 Å) bonds per nm², for the two new faces together.", "The slab's two sides differ, so its energy and stress are their means, and any pair of numbers is in the order of the terminations.", "The slab is bare and stoichiometric. A learned potential (PET-OMat) chose its cut and starting positions, from which r²SCAN relaxed it, with its middle held. A reconstruction may have been missed, and no other thickness was tried.", "The remaining notes are on the crystal's structure and ground state.", "A real form can lie above another if it is made at high pressure or temperature. DFT can also misrank two forms, as r²SCAN puts rutile above anatase, and hcp Co above bcc."], "values": {"mean_surface_energy_J_per_m2": 1.09, "work_function_eV": [5.39, 4.29], "mean_tensile_surface_stress_averaged_over_directions_N_per_m": 2.2, "outer_atoms_move_out_from_slab_middle_A": [{"Si": 0.17}, {"Si": 0.04}]}, "structure": {"origin_choice": 2, "cell": {"a": 4.261, "c": 13.516}, "sites": [["Ca", "4a", 0, 0.75, 0.125], ["Si", "8e", 0, 0.25, 0.2902]], "relaxed_in": "r²SCAN", "starting_structure": "a calculated one from the Materials Project", "slab": {"atoms": 24, "thickness_A": 13.5, "surface_cell": {"a": 6.03, "b": 6.03, "gamma": 90.0}}}, "ground_state": {"method": "r²SCAN", "program": "dft", "energy_above_hull_meV_per_atom": 24, "magnetic_order": "none"}, "notes_on_the_results": {"notes": ["Another cut of this face gives 1.1 J/m², as the mean of its two sides.", "Another cut of this face gives 1.06 J/m².", "The remaining notes are on the crystal's structure and ground state.", "The crystal lies 24 meV per atom above another structure of this formula, one from the Materials Project in space group R-3m."]}, "run_times": {"this_property": ["The learned potential PET-OMat, first guess at the structure, which DFT may not use (6 atoms): 9 s on 4 vCPUs (AMD EPYC).", "The learned potential PET-OMat, screening and relaxations of candidate slabs, 3 runs (at most 112 atoms): from 30 s (1 face) to 2.4 min (12 faces) on 16 vCPUs (AMD EPYC), summing to 3.5 min.", "r²SCAN relaxation in a fixed cell, 5 runs (cell with vacuum): from 18 s (24 atoms, 36 k-points, 4 steps) to 32 s (24 atoms, 45 k-points, 6 steps) on 16 vCPUs (AMD EPYC), summing to 2.1 min.", "r²SCAN single point, 7 runs: from 14 s (12 atoms, 810 k-points) to 46 s (24 atoms, 104 k-points, cell with vacuum) on 16 vCPUs (AMD EPYC), summing to 3.1 min.", "r²SCAN single point, 2 runs (6 atoms): 49 s (1,728 k-points) and 54 s (1,664 k-points) on 4 vCPUs (AMD EPYC).", "Together these used 2.5 vCPU-hours.", "These runs were for 5 cuts of its faces together."]}}